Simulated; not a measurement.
{"series": "Selective deposition: Mo(NMe₂)₄ [tetrakis(dimethylamido)molybdenum] on each surface", "what_changes": "the surface", "about": "These values are gathered from the members' own records, and the series may have further members that aren't given here. A pair of members is compared in the methods that have both. The methods disagree on it if two put it in opposite orders, each by more than any stated margin, and it's otherwise too close to tell if one is within that margin. Signs are counted likewise. A percentage is null where the mean size is within the margin. Agreement between methods doesn't show that they're right.", "quantities": [{"quantity": "the whole molecule's adsorption energy, in eV", "methods_and_checks": ["Plane-wave PAW DFT on slabs in the DFT code. Learned potentials proposed the structures, r²SCAN+rVV10 converged them, and any other method is a single point on those. Energies have no zero-point terms. The fastest of the searched reactions is taken for each member, by transition-state theory at 250 °C and 10 Pa, so its sort can change along the series. No rate can exceed the gas's collisions with a site. A star marks what is bound to the surface, and an amorphous face is one small patch, whose sites may not be typical. A product can fall back until its by-product leaves, or until a further step uses it up, which is assumed to take a second. An H atom that splits off an arriving molecule on a metal is assumed not to return. This method's transition states missed our check against measurements: r²SCAN+rVV10 put 18 of 19, mostly of small molecules on silicon and metals, lower against the gas than experiments do, and was off by 0.38 eV on average (76% of their mean size, or 3.7 decades in a rate at 250 °C), and rev-vdW-DF2 by 0.30 eV (59%). A second check judged r²SCAN+rVV10's mean errors by pass marks that we fixed beforehand. Its measurements are mostly of small molecules, and its desorptions mostly of weakly bound ones, near 200 K. The 55 free-energy barriers to desorption from metals were 22% off, mostly too high, which passes, but is no better than guessing one value for all (rev-vdW-DF2 was 30% off, mostly too low, and misses). Without Au and Ag r²SCAN+rVV10's error is 32%, which would miss. The 31 on bare oxides and graphite were 18% off, which passes (rev-vdW-DF2 was 29% off, and misses). The 20 prefactors of desorption were 1.5 decades off, mostly too high, which only just passes, but is no better than guessing one value for all. The 16 free-energy barriers to a first reaction on metals were 26% off, mostly too low, which misses (rev-vdW-DF2 was 26% off, mostly too low, and misses). The 14 free-energy barriers to a layer's decomposition on metals were 51% off, mostly too high, which misses, and is no better than guessing one value for all (rev-vdW-DF2 was 50% off, and misses). The worst was four times too high, in a perfect layer that left its fragments no free site, and 3 more layers gave no value. The 10 chances that a precursor reacts at a collision were 4.2 decades off, too high in 8, which misses, and is no better than guessing one value for all (rev-vdW-DF2 was 4.0 decades off, too high in 8, and misses). About half of those references are our estimates from the dose that saturates a face, whereas the calculation is for its best site. The 12 chances that H₂ or CH₄ reacts at a collision with a metal were 1.6 decades off, too high in 12, which passes (rev-vdW-DF2 was 1.0 decades off, too high in 10, and passes). The 43 full layers' densities were 27% off, which misses. On metals the outcome was right for 42 of 43 molecules that react on heating, and 18 of 27 that leave whole, which misses. Another 5 of its slowest cases hadn't ended. No rate was checked for a precursor of Mo, Ru or Hf, on a native oxide, or for any precursor on a layer. These are calculated steps on ideal slabs, and no forecast of whether or where a film grows, even where the methods agree. A rule that we built on such steps called 22 of 50 published cases of selective deposition rightly (44%), where always saying “no selectivity” gets 25."], "members": [{"member": "AlN(0001), with NH₂ on three in four of the top Al atoms and NH₃ on the rest", "note": "D3's coefficients for Mo switch near these structures, by a step of about 0.15 eV for each such atom, so HSE06-D3(BJ)'s values are less sure.", "r²SCAN+rVV10": -0.67, "rev-vdW-DF2": -0.57, "optB88-vdW": -0.85, "HSE06-D3(BJ)": -0.7}, {"member": "Cu₂O(100) with 5.6 bridging OH per nm² (a model of copper's native oxide)", "r²SCAN+rVV10": -1.12, "rev-vdW-DF2": -0.88, "optB88-vdW": -1.16, "HSE06-D3(BJ)": -1.25}, {"member": "Si(100)-(2×1), with one H on each dimer atom", "note": "In r²SCAN+rVV10 the bound molecule closes the slab's gap, so part of an electron has probably moved between them, and the binding may depend more than usual on the cell and the functional. D3's coefficients for Mo switch near these structures, by a step of about 0.11 eV for each such atom, so HSE06-D3(BJ)'s values are less sure. Our H-terminated Si(100) is taken to keep all its H, but a dimer's loss of H₂ costs only 2.2 eV on average in r²SCAN+rVV10. So a hot face has some bare dimers, whose reactions are left out, and can outweigh those that are given.", "r²SCAN+rVV10": -0.73, "rev-vdW-DF2": -0.71, "optB88-vdW": -0.93, "HSE06-D3(BJ)": -0.85}, {"member": "TiN(111), with a full layer of O in the places of the next N, and H on one O in three", "note": "The search for poses also met a reacted state (Mo(NMe₂)₄ → MoC₈H₂₄N₄(H₃)*, with what it took from the face in brackets) at about -2.2 eV in r²SCAN+rVV10, below the bound molecule and every product on the surface that is given. No path to it is given, so the molecule may be held more firmly than these values and rates suggest. Our oxidised TiN ends in a closed, ordered layer, in which each O is bonded to three Ti, with no terminal OH or open Ti. In r²SCAN+rVV10 at 250 °C, eight inhibitors reacted 3 to 26 decades more slowly on it than on our amorphous TiO₂, so a real, disordered oxide on TiN may be far more reactive.", "r²SCAN+rVV10": -1.16, "rev-vdW-DF2": -1.02, "optB88-vdW": -1.32}, {"member": "a disordered RuO₂ layer on Ru(0001), with 3.8 OH per nm² (a model of ruthenium's native oxide)", "note": "The face has rearranged under the bound molecule, in that 1 of its Ru–O bonds parted. The binding includes that, and no barrier to it was searched for. In r²SCAN+rVV10 the sizes of the face's moments grow by 3 μB in all under the bound molecule, and the binding includes that change.", "r²SCAN+rVV10": -3.82, "rev-vdW-DF2": -3.18, "optB88-vdW": -3.5}, {"member": "amorphous Al₂O₃ with 7.2 OH per nm²", "note": "D3's coefficients for Mo switch near these structures, by a step of about 0.13 eV for each such atom, so HSE06-D3(BJ)'s values are less sure.", "r²SCAN+rVV10": -1.5, "rev-vdW-DF2": -1.16, "optB88-vdW": -1.55, "ωB97M-V": -1.65}, {"member": "amorphous MoO₃ with 4.1 OH per nm² (a model of molybdenum's native oxide)", "note": "D3's coefficients for Mo switch near these structures, by a step of about 0.18 eV for each such atom, so HSE06-D3(BJ)'s values are less sure.", "r²SCAN+rVV10": -3.56, "rev-vdW-DF2": -3.16, "optB88-vdW": -3.62, "HSE06-D3(BJ)": -3.05}, {"member": "amorphous SiO₂ with 4.1 OH per nm²", "r²SCAN+rVV10": -1.38, "rev-vdW-DF2": -1.27, "optB88-vdW": -1.58, "ωB97M-V": -1.3}, {"member": "amorphous Si₃N₄ with 4.3 NH₂ and 4.3 NH per nm²", "note": "D3's coefficients for Mo switch near these structures, by a step of about 0.11 eV for each such atom, so HSE06-D3(BJ)'s values are less sure.", "r²SCAN+rVV10": -0.83, "rev-vdW-DF2": -0.71, "optB88-vdW": -1.03, "HSE06-D3(BJ)": -0.99, "ωB97M-V": -0.95}, {"member": "amorphous Ta₂O₅ with 4.7 OH per nm²", "r²SCAN+rVV10": -2.13, "rev-vdW-DF2": -1.93, "optB88-vdW": -2.32, "HSE06-D3(BJ)": -1.84, "ωB97M-V": -1.84}, {"member": "amorphous WO₃ with 4.1 OH per nm² (a model of tungsten's native oxide)", "note": "In r²SCAN+rVV10 both the bound molecule and the face have gained spin, so an electron has probably moved between them, and the binding includes that. D3's coefficients for W switch near these structures, by a step of about 0.13 eV for each such atom, so HSE06-D3(BJ)'s values are less sure.", "r²SCAN+rVV10": -2.23, "rev-vdW-DF2": -1.93, "optB88-vdW": -2.31, "HSE06-D3(BJ)": -1.71}, {"member": "bare C54-TiSi₂(001)", "r²SCAN+rVV10": -4.54, "rev-vdW-DF2": -4.27, "optB88-vdW": -4.25}, {"member": "bare Co(0001)", "note": "The bound molecule comes within 2.6 Å of its periodic image, so its energy includes that contact.", "r²SCAN+rVV10": -2.93, "rev-vdW-DF2": -2.51, "optB88-vdW": -2.7}, {"member": "bare Cu(111)", "note": "The bound molecule comes within 2.7 Å of its periodic image, so its energy includes that contact.", "r²SCAN+rVV10": -1.84, "rev-vdW-DF2": -1.2, "optB88-vdW": -1.4}, {"member": "bare Mo(110)", "note": "The bound molecule has a bond far longer than in the gas (Mo–N, by 21%), so it's only loosely called whole.", "r²SCAN+rVV10": -4.32, "rev-vdW-DF2": -3.89, "optB88-vdW": -3.87}, {"member": "bare Pt(111)", "r²SCAN+rVV10": -4.33, "rev-vdW-DF2": -3.52, "optB88-vdW": -3.67}, {"member": "bare Ru(0001)", "note": "The bound molecule comes within 2.7 Å of its periodic image, so its energy includes that contact.", "r²SCAN+rVV10": -4.4, "rev-vdW-DF2": -3.73, "optB88-vdW": -3.64}, {"member": "bare TiN(100)", "note": "The bound molecule comes within 2.9 Å of its periodic image, so its energy includes that contact.", "r²SCAN+rVV10": -3.27, "rev-vdW-DF2": -2.51, "optB88-vdW": -2.83}, {"member": "bare W(110)", "note": "The bound molecule has a bond far longer than in the gas (Mo–N, by 22%), so it's only loosely called whole. The search for poses also met a reacted state (Mo(NMe₂)₄ → MoC₈H₂₂N₄* + H* + H*) at about -6.9 eV in r²SCAN+rVV10, below the bound molecule and every product on the surface that is given. No path to it is given, so the molecule may be held more firmly than these values and rates suggest.", "r²SCAN+rVV10": -4.86, "rev-vdW-DF2": -4.29, "optB88-vdW": -4.21}, {"member": "methylated amorphous SiO₂ (a model of SiOCH), with 2.8 Si–CH₃ and 1.4 OH per nm²", "r²SCAN+rVV10": -0.93, "rev-vdW-DF2": -0.85, "optB88-vdW": -1.14, "HSE06-D3(BJ)": -1.02, "ωB97M-V": -0.92}]}, {"quantity": "the energy of the fastest reaction's top, from the reactants, in eV"}, {"quantity": "the fastest reaction's barrier from the bound molecule, in eV"}, {"quantity": "the fastest reaction's effective free-energy barrier G at 250 °C and 10 Pa, in eV, such that its rate for a site is (kT/h) exp(−G/kT)"}]}